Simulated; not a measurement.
{"formula": "CaAl2Si2O8", "space_group": "P-1", "property": "point defect", "of": {"defect": "interstitial H"}, "method": {"name": "r²SCAN supercell at one k-point, searched from several starting structures in PBEsol, corrected for its size, and set against HSE06's band edges", "program": "VASP 6.6.1, with our DFT code for the band edges and the permittivity, and pydefect 0.10.1 for the correction", "known_error": "Hydrogen's levels were 0.07 eV from measured ones on average in eight semiconductors, though in wide gaps it came out deep where a shallow state is also seen; formation energies were 0.5 eV off for Schottky and Frenkel pairs, nearly all in halides, and a like calculation of neutral oxygen vacancies was 0.8 eV off."}, "notes": ["Charges from +1 to −1 were calculated, in a supercell of 104 atoms whose images lie 11.4 Å apart. There, at one mean-value k-point, away from Γ, VASP relaxed eleven defect structures with PBEsol, and then, with r²SCAN, the best at each charge that the defect held. A relaxation stops, often at its first step in the second functional, once it is predicted to gain under 4 meV more in the first or 8 meV in the second, and that gain is counted. One that runs out of steps may have up to 50 meV left. The size correction (after Kumagai and Oba) uses a static permittivity of 5.5 to 10.2 by axis.", "Only its likeliest places were calculated, so a lower one may have been missed. Only the nearest neighbours are listed, so longer bonds may be left out. HSE06 often makes so wide a gap too narrow, by a few tenths of an eV or, in the widest, by over 2 eV, so levels may lie further from one edge or both than is given, and one just inside the true gap may be missed. The edges' error also passes into the formation energies of charged states, and of those with a shallow or localised carrier.", "The remaining notes are on the crystal's structure and ground state.", "The gap in r²SCAN is typically 20 to 30% too narrow, by our tests."], "caution": "Some of these results are doubtful; see the notes after them.", "structure": {"cell": {"a": 8.149, "b": 8.765, "c": 9.474, "alpha": 89.68, "beta": 82.3, "gamma": 84.89}, "sites": [["Ca", "2i", 0.1892, 0.0816, 0.0767], ["Ca", "2i", 0.2677, 0.4224, 0.5], ["Al", "2i", 0.0238, 0.7778, 0.555], ["Al", "2i", 0.1114, 0.7278, 0.0475], ["Al", "2i", 0.3802, 0.4324, 0.8101], ["Al", "2i", 0.4997, 0.0598, 0.3112], ["Si", "2i", 0.0016, 0.4458, 0.2061], ["Si", "2i", 0.1064, 0.07, 0.706], ["Si", "2i", 0.4044, 0.7607, 0.4459], ["Si", "2i", 0.4762, 0.7462, 0.9544], ["O", "2i", 0.0066, 0.0651, 0.331], ["O", "2i", 0.0088, 0.7002, 0.8982], ["O", "2i", 0.026, 0.12, 0.8703], ["O", "2i", 0.0664, 0.3778, 0.3531], ["O", "2i", 0.089, 0.2071, 0.5901], ["O", "2i", 0.1337, 0.5592, 0.1377], ["O", "2i", 0.1828, 0.4658, 0.7539], ["O", "2i", 0.2282, 0.6983, 0.5108], ["O", "2i", 0.2924, 0.8255, 0.0217], ["O", "2i", 0.295, 0.0102, 0.7122], ["O", "2i", 0.3725, 0.9148, 0.3596], ["O", "2i", 0.3955, 0.2802, 0.9289], ["O", "2i", 0.4329, 0.1314, 0.1536], ["O", "2i", 0.4455, 0.5958, 0.8723], ["O", "2i", 0.4748, 0.2154, 0.4325], ["O", "2i", 0.4974, 0.3887, 0.6414]], "relaxed_in": "r²SCAN", "starting_structure": "a calculated one from the Materials Project"}, "values": {"host_band_gap_eV": 6.72, "stable_charges": [1, -1], "transition_levels": [{"charges": "+1/-1", "above_valence_band_eV": 4.6, "below_conduction_band_eV": 2.12}], "formation_energy_with_fermi_level_at_valence_band_top_eV": {"+1": -2.41, "-1": 6.79}, "formation_energy_with_fermi_level_in_mid_gap_eV": 0.95, "growth_for_these_energies": {"favours_the_defect": "most", "chemical_potentials_from_elements_at_0_K_eV": {"H": -0.71}, "in_equilibrium_with": ["H₂ gas at 1000 K and 1 bar"]}}, "ground_state": {"method": "r²SCAN", "program": "our DFT code", "energy_above_hull_meV_per_atom": 4, "magnetic_order": "none"}, "notes_on_the_results": {"notes": ["Aligned by the mean electrostatic potential, HSE06's valence-band top lies 0.84 eV below r²SCAN's, and its conduction-band bottom 0.27 eV above r²SCAN's, whose gap is 5.61 eV with the supercell's settings. Unless it is said below, a deep level stays put while those edges move, so its depth changes by that edge's shift.", "The level (+1/−1) takes more than one electron at once (negative U), and there the charge 0 lies 1.18 eV higher.", "At a charge of +1, it has 2 O at 1.15 to 1.36 Å, and one Ca atom has moved 1.3 Å away from it. At a charge of −1, it has 1 Si at 1.66 Å and 1 Al at 1.83 Å, and one Ca atom has moved 0.7 Å towards it.", "With the Fermi level at the valence-band top, the formation energy is 3.38 eV at a charge of 0. By these runs that charge is never stable.", "H₂ is taken as no richer than at 1000 K and 1 bar, and all else is at 0 K. Steam and hydrogen's other gaseous compounds are counted only as solids at 0 K, so in a crystal that hydrogen reduces easily the true formation energy is higher. With the Fermi level less than 2.41 eV above the valence-band top its energy is below zero, so it would form until it had pushed the Fermi level back.", "Another form of this crystal is 4 meV per atom lower, so this one may be unstable to a distortion that this supercell can't hold."]}, "run_times": {"this_property": ["Our DFT code, r²SCAN single point (52 atoms, 16 k-points): 9 s on 16 vCPUs (AMD EPYC).", "Our DFT code, HSE06 single point (52 atoms, 12 k-points): 2.5 min on 32 vCPUs (AMD EPYC).", "Our DFT code, r²SCAN single point with band energies (52 atoms, 36 k-points, bands at 4 k-points): 17 s on 16 vCPUs (AMD EPYC).", "Our DFT code, r²SCAN DFPT Γ-point phonons, permittivity and Born charges with their ground state (52 atoms, 16 k-points, further k-points of its own for the field's response): 9 s on one H100 GPU.", "pydefect, finite-size charge corrections, 11 runs: 2 to 4 s each on 4 vCPUs (AMD EPYC), summing to 28 s.", "Its runs, timed or not, include those on the perfect crystal, and any on an element, but not those behind its hull of competing phases."]}}